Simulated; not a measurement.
{"formula": "K2PbMnI6", "space_group": "R-3", "property": "effective masses", "method": {"name": "r²SCAN+U+rVV10 without spin–orbit coupling or phonons, as the bare bands' conductivity masses, averaged over each edge's carriers at 300 K", "program": "The DFT code and BoltzTraP2 26.3.1"}, "notes": ["A carrier's mass is the harmonic mean over directions.", "The distance to the next band is the least at one k-point, among the states within 0.1 eV of the edge.", "The masses are averaged over magnetic domains.", "Spin–orbit coupling on its heavy atoms can change the masses markedly.", "The moments are held in their order, which a real crystal may have lost at 300 K. Another order, even of nearly the same energy, can halve or double a heavy mass.", "These masses can depend strongly on the U, and with the same U two codes differed by a quarter in one of our tests. Real carriers in such a crystal may hop as small polarons, which are left out.", "The remaining notes are on the crystal's structure and ground state.", "In our tests on five chlorides and bromides, the gap in r²SCAN with a U was up to 1.5 eV too narrow.", "With spin–orbit coupling a gap in r²SCAN+U+rVV10 is usually too narrow, so it needn't be nearer the real one than the gap without.", "r²SCAN+U+rVV10 can choose the wrong magnetic order, or give one to a crystal that really has none."], "caution": "Some of these results are doubtful; see the notes after them.", "values": {"electron_mass_mₑ": 0.75, "electron_masses_by_direction_mₑ": {"in the ab plane": 0.79, "along c": 0.67}, "electron_density_of_states_mass_mₑ": 1.2, "effective_density_of_conduction_states_at_300_K_per_cm3": 3.2e+19, "distance_to_the_next_conduction_band_of_its_spin_eV": 0.36, "hole_mass_mₑ": 3.3, "hole_masses_by_direction_mₑ": {"in the ab plane": 3.5, "along c": 2.9}, "hole_density_of_states_mass_mₑ": 4.1, "effective_density_of_valence_states_at_300_K_per_cm3": 2.1e+20, "distance_to_the_next_valence_band_of_its_spin_eV": 0.05}, "structure": {"cell": {"a": 8.39, "c": 20.203}, "sites": [["K", "6c", 0, 0, 0.2833], ["Pb", "3a", 0, 0, 0], ["Mn", "3b", 0, 0, 0.5], ["I", "18f", 0.0207, 0.4127, 0.2476]], "relaxed_in": "r²SCAN+U+rVV10 (U = 1.7 eV on Mn)", "starting_structure": "a calculated one from the Alexandria database"}, "ground_state": {"method": "r²SCAN+U+rVV10", "program": "dft", "energy_above_hull_meV_per_atom": 49, "magnetic_order": "antiferromagnetic"}, "notes_on_the_results": {"notes": ["The magnetic cell is twice as large as the crystal's primitive cell. That folds the bands, so the next band can be the same one, brought from another wavevector.", "The remaining notes are on the crystal's structure and ground state.", "The ground state's band edges weren't searched for again with spin–orbit coupling, so its gap with that may be too wide."], "on_the_method": {"known_error": "We have no test on magnets or on bands as narrow as its holes', whose masses depend strongly on the functional and the U, and whose real carriers often hop as small polarons."}}, "run_times": {"this_property": ["r²SCAN+U+rVV10 single point with band energies, 6 runs (20 atoms, 64 k-points, spin-polarised): from 66 s (bands at 1 k-point) to 5.8 min (bands at 270 k-points) on 16 vCPUs, summing to 21 min.", "BoltzTraP2, band interpolation and Boltzmann transport (20 atoms, 22 bands, 540 irreducible k-points): 6 s on 4 vCPUs (Intel Xeon).", "Together these used 5.5 vCPU-hours."]}}